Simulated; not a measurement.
{"series": "The intrinsic stacking fault on (1 1 1) in fcc Cu, by normal strain", "what_changes": "the normal strain", "about": "These values are gathered from the members' own records, and the series may have further members that aren't given here. A pair of members is compared in the methods that have both. The methods disagree on it if two put it in opposite orders, each by more than any stated margin, and it's otherwise too close to tell if one is within that margin. Signs are counted likewise. A percentage is null where the mean size is within the margin. Agreement between methods doesn't show that they're right.", "quantities": [{"quantity": "the fault's energy, in mJ/m²", "methods_and_checks": [{"for": ["−3% of normal strain", "+3% of normal strain"], "about": "r²SCAN relaxed a member in the DFT code, with plane waves and PAW, and any other functional is a single point on that structure, scaled to its own volume but for HSE06 and TASK. The strain lies along the normal, with the plane's lattice held. Every functional's energy is at r²SCAN's constant normal stress, and counts the work done against that, which is most of the strain's effect, so their agreement on it says little. Against measured intrinsic faults in eight fcc metals, three of them from compilations, the median error was 7% (11 mJ/m²) in r²SCAN, 9% in PBEsol and 21% in RPBE. Other stackings weren't checked, nor any hcp metal but Co. The effect of strain or of carriers hasn't been checked against measurements."}, {"for": ["none"], "about": "r²SCAN relaxed a member in the DFT code, with plane waves and PAW, and any other functional is a single point on that structure, scaled to its own volume but for HSE06 and TASK. Against measured intrinsic faults in eight fcc metals, three of them from compilations, the median error was 7% (11 mJ/m²) in r²SCAN, 9% in PBEsol and 21% in RPBE. Other stackings weren't checked, nor any hcp metal but Co."}], "members": [{"member": "−3% of normal strain", "r2SCAN": 61.7, "PBEsol": 58.6, "RPBE": 52.2, "LDA": 62.2}, {"member": "none", "r2SCAN": 50.4, "PBEsol": 47.0, "RPBE": 39.7, "LDA": 50.2}, {"member": "+3% of normal strain", "r2SCAN": 40.6, "PBEsol": 37.6, "RPBE": 29.3, "LDA": 40.7}], "agreement": {"margin": 2.0, "all methods": {"on_each_member's_sign": {"agree": 3, "disagree": 0}, "on_each_pair's_order": {"agree": 3, "disagree": 0}}, "PBEsol against r2SCAN": {"on_each_member's_sign": {"agree": 3, "disagree": 0}, "on_each_pair's_order": {"agree": 3, "disagree": 0}, "mean_difference": -3.17, "mean_absolute_difference_as_percent_of_the_mean_size": 6.2, "mean_absolute_difference_in_changes_between_members_as_percent_of_their_mean_size": 1.9}, "RPBE against r2SCAN": {"on_each_member's_sign": {"agree": 3, "disagree": 0}, "on_each_pair's_order": {"agree": 3, "disagree": 0}, "mean_difference": -10.5, "mean_absolute_difference_as_percent_of_the_mean_size": 20.6, "mean_absolute_difference_in_changes_between_members_as_percent_of_their_mean_size": 8.5}, "LDA against r2SCAN": {"on_each_member's_sign": {"agree": 3, "disagree": 0}, "on_each_pair's_order": {"agree": 3, "disagree": 0}, "mean_difference": 0.133, "mean_absolute_difference_as_percent_of_the_mean_size": 0.5, "mean_absolute_difference_in_changes_between_members_as_percent_of_their_mean_size": 3.3}}}]}